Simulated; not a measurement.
{"material": "amorphous SiO₂/largely crystalline HfO₂ with an oxide layer of 50% Ag and 50% Ba", "family": "dipole layers between amorphous silica and largely crystalline hafnia", "design": {"dopant": "Ag", "codopant": "Ba", "share": 50}, "added_cations_1e14_per_cm2": {"Ag": 3.63, "Ba": 3.63}, "method": "Learned potentials made this structure. NEP89 quenched the two films, and PET-MAD relaxed them, and then, with every mass set to 25 u, melted the middle of the stack at 5000 K, held it at 3200 K for 4.5 ps, cooled it to 1400 K in 9 ps and then to 100 K, and relaxed it. r²SCAN at 500 eV (PAW, Γ point, dipole correction) then relaxed it for up to 12 steps, towards 0.12 eV/Å. Atoms tagged 0 stayed where the potentials put them, and those tagged 2 moved as one body. The undoped stacks' and crystalline oxides' values were calculated beforehand in the DFT code, with the same PAW files. A threshold shift is the vacuum step of a blank, which is the same stack with a layer of HfO₂, less this stack's.", "check_against_measurements": "This method missed its check: for six elements, differences between mean shifts were 0.32 V off, where 0.25 was allowed and predicting no change gives 0.44. That supports a large change's direction, and not its size. The other quantities are unchecked. No measured shift was compared for Ag. No measured shift was compared for Ba.", "limits": "There is no silicon channel, gate metal or fixed charge, and the layer was put at the interface by hand. The potentials have no explicit long-range electrostatics. PET-MAD's energies favour large dipoles more than r²SCAN's do, so it probably exaggerates differences between layers. The slab's free faces can set its gap. The melt's height is fixed by an assumed volume for each oxide, which the added thickness mostly repeats.", "note": "This is one small glass. Its step scatters from glass to glass by 0.6 to 1.2 V, depending on the layer, so only the mean of many is a prediction. A state's shares are as the DFT code divides it among the atoms, and another division would give other shares.", "zero_of_the_shifts": "The blank only adds HfO₂ to HfO₂, which should shift nothing, yet its vacuum step lies 0.26 ± 0.05 V from that of the stack with no layer, for an unknown cause. So the zero of these shifts is unsure by about that much, and those from the blank were mostly more negative than the measured ones.", "threshold_shift_of_all_cells_V": {"mean": -1.157, "standard_error": 0.089, "cells": 121, "mean_from_the_stack_with_no_layer": -0.899}, "r2SCAN": {"vacuum_step_hafnia_less_silica_eV": -0.737, "slab_gap_eV": 2.768, "highest_filled_state_shares": {"O": 0.4, "Si": 0.0, "Hf": 0.04, "Ag": 0.56, "Ba": 0.0}, "lowest_empty_state_shares": {"O": 0.51, "Si": 0.02, "Hf": 0.17, "Ag": 0.26, "Ba": 0.03}, "threshold_shift_V": -1.649, "largest_force_left_eV_per_angstrom": 0.049, "dopants": {"Ag": {"effective_coordination_number": 3.1, "oxygen_bond_angstrom": 2.268, "share_of_its_oxygens_on_Si": 0.15, "share_of_its_oxygens_on_Hf": 0.92}, "Ba": {"effective_coordination_number": 6.05, "oxygen_bond_angstrom": 2.727, "share_of_its_oxygens_on_Si": 0.4, "share_of_its_oxygens_on_Hf": 0.68}}, "Si_O_Si_bridges": 43, "oxygens_on_one_Si": 10, "O_O_bonds": 0}, "structure_from_the_learned_potentials": {"cell_angstrom": [10.5, 10.5, 29.0], "elements": "O Si Si Si O O O Si O O O Si Si O Si O Si Si Si O Si O O Si O O O Si Si O O O O O Si O O Si O O Si O O O O Si O O Si O O O O Si O Si O O O Si Si O O Si O O O O O O O O Hf O O Hf O O O O Hf O O Hf Hf O Hf O O O Hf O Hf O O O O O Hf O Hf O O O Hf O O Hf O O Hf Hf O O Hf O O O O Hf Hf O O O O Hf O Hf O O Hf O O O Hf O O O Hf O Hf O O Hf Ag O Ba Ag O Ag Ba Ag O Ba O O O Ba", "tags": "11100011111001000110111001011001110001011000001100101011000001110010000121212211121221122211111221212111221211112122221122111122221211222222112111111111111111", "positions_angstrom": [[2.815, 4.943, 12.068], [4.076, 4.066, 11.561], [6.33, 7.475, 9.227], [1.159, 3.825, 6.052], [6.919, 7.622, 6.067], [6.469, 1.469, 6.289], [10.111, 4.226, 10.025], [9.491, 2.935, 10.831], [9.228, 8.901, 11.433], [7.34, 0.176, 11.132], [7.301, 9.366, 13.338], [8.874, 3.632, 6.377], [10.361, 4.846, 8.552], [3.439, 1.752, 18.36], [3.841, 4.795, 5.856], [1.033, 4.197, 7.638], [7.846, 0.888, 6.966], [7.196, 1.242, 9.942], [4.807, 10.179, 9.839], [4.77, 3.497, 5.456], [8.602, 6.256, 13.959], [10.205, 1.633, 10.199], [0.906, 7.473, 11.244], [8.081, 8.376, 6.951], [1.217, 0.791, 8.288], [10.002, 5.557, 13.533], [1.856, 8.238, 7.469], [7.827, 8.853, 14.821], [1.113, 0.91, 9.934], [8.982, 2.022, 6.67], [10.392, 9.069, 8.921], [4.199, 2.546, 12.192], [5.525, 8.726, 9.881], [7.892, 5.392, 15.138], [2.26, 1.358, 7.186], [3.602, 4.779, 7.455], [3.718, 9.927, 8.679], [8.34, 10.058, 12.235], [2.317, 4.683, 5.263], [7.889, 2.64, 10.464], [3.302, 1.163, 11.945], [7.567, 8.204, 8.511], [1.594, 2.268, 6.037], [10.159, 4.002, 5.426], [4.715, 6.122, 5.534], [6.066, 3.047, 6.34], [5.504, 4.704, 12.092], [5.589, 1.096, 9.628], [0.318, 7.854, 7.945], [0.245, 6.421, 8.718], [1.113, 10.029, 10.827], [8.157, 9.908, 6.41], [2.302, 1.689, 10.737], [4.162, 3.597, 8.397], [7.511, 6.257, 12.773], [6.13, 6.238, 11.924], [7.372, 3.883, 5.815], [3.384, 2.216, 7.998], [7.768, 0.681, 8.552], [3.17, 9.232, 7.303], [5.41, 7.195, 6.544], [4.074, 3.999, 9.942], [6.644, 6.423, 10.388], [0.111, 8.757, 10.592], [5.585, 6.609, 8.059], [2.811, 0.039, 6.409], [4.143, 10.38, 11.3], [9.612, 7.793, 6.824], [8.996, 4.578, 7.7], [4.389, 8.449, 6.612], [5.712, 3.369, 7.912], [5.016, 7.283, 12.342], [3.983, 0.109, 23.308], [1.185, 2.043, 14.864], [5.455, 0.11, 21.923], [2.175, 8.734, 17.648], [2.69, 8.867, 23.68], [7.975, 7.108, 21.729], [1.606, 3.559, 17.415], [6.661, 8.707, 20.169], [10.419, 3.389, 14.284], [7.979, 3.609, 21.73], [8.963, 5.583, 19.029], [3.983, 3.61, 23.311], [6.567, 5.362, 22.215], [8.982, 2.442, 18.566], [2.263, 3.508, 19.362], [5.45, 7.111, 21.921], [10.384, 1.859, 23.731], [10.384, 8.861, 23.734], [2.231, 1.656, 16.534], [1.019, 9.318, 19.207], [7.823, 3.862, 19.278], [6.554, 1.655, 16.716], [1.615, 5.208, 20.056], [2.73, 0.111, 21.722], [5.131, 8.858, 23.736], [8.741, 10.352, 18.435], [9.235, 3.609, 23.311], [2.183, 6.718, 17.19], [1.317, 5.364, 22.209], [1.16, 1.925, 20.067], [9.817, 3.175, 12.39], [3.912, 4.358, 18.387], [1.32, 1.862, 22.208], [0.199, 7.113, 21.918], [6.568, 7.137, 18.02], [6.57, 1.86, 22.216], [6.255, 2.458, 19.573], [2.5, 10.118, 16.23], [2.863, 4.887, 16.331], [7.694, 7.079, 19.609], [5.455, 3.611, 21.924], [6.618, 5.476, 20.146], [1.319, 8.862, 22.207], [0.204, 0.111, 21.918], [10.382, 5.361, 23.734], [5.128, 5.361, 23.737], [0.412, 0.967, 17.325], [5.169, 2.754, 17.841], [9.233, 7.11, 23.311], [7.981, 0.104, 21.73], [3.884, 2.963, 16.038], [6.672, 4.298, 17.572], [1.612, 4.787, 14.701], [8.524, 1.235, 16.869], [2.728, 3.612, 21.727], [9.238, 0.108, 23.31], [7.941, 5.362, 23.684], [7.944, 1.862, 23.686], [10.44, 0.513, 19.162], [2.688, 5.366, 23.68], [4.648, 5.69, 15.795], [6.613, 7.974, 15.426], [6.568, 8.86, 22.214], [2.723, 7.12, 21.725], [0.202, 3.612, 21.918], [2.691, 1.863, 23.68], [3.98, 7.112, 23.309], [5.132, 1.86, 23.737], [1.453, 6.131, 12.987], [2.87, 0.535, 13.321], [7.941, 8.86, 23.687], [6.453, 6.097, 16.411], [3.199, 7.701, 11.112], [9.269, 0.575, 12.972], [4.181, 6.629, 19.601], [6.658, 0.226, 19.325], [9.028, 7.76, 14.463], [0.366, 6.063, 18.236], [0.677, 9.947, 14.067], [3.933, 0.022, 19.8], [8.462, 10.062, 15.658], [4.396, 8.941, 14.139], [8.963, 2.663, 15.386], [2.137, 7.608, 13.904], [3.85, 8.79, 18.432], [6.415, 2.997, 14.364]]}, "structure_after_r2SCAN": {"cell_angstrom": [10.5, 10.5, 29.0], "elements": "O Si Si Si O O O Si O O O Si Si O Si O Si Si Si O Si O O Si O O O Si Si O O O O O Si O O Si O O Si O O O O Si O O Si O O O O Si O Si O O O Si Si O O Si O O O O O O O O Hf O O Hf O O O O Hf O O Hf Hf O Hf O O O Hf O Hf O O O O O Hf O Hf O O O Hf O O Hf O O Hf Hf O O Hf O O O O Hf Hf O O O O Hf O Hf O O Hf O O O Hf O O O Hf O Hf O O Hf Ag O Ba Ag O Ag Ba Ag O Ba O O O Ba", "tags": "11100011111001000110111001011001110001011000001100101011000001110010000121212211121221122211111221212111221211112122221122111122221211222222112111111111111111", "positions_angstrom": [[2.704, 4.976, 11.976], [3.994, 4.125, 11.537], [6.31, 7.504, 9.222], [1.159, 3.825, 6.052], [6.919, 7.622, 6.067], [6.469, 1.469, 6.289], [10.112, 4.251, 10.022], [9.41, 2.975, 10.777], [9.113, 8.981, 11.363], [7.226, 0.288, 11.096], [7.174, 9.454, 13.237], [8.874, 3.632, 6.377], [10.361, 4.846, 8.552], [3.112, 1.956, 18.216], [3.841, 4.795, 5.856], [1.033, 4.197, 7.638], [7.846, 0.888, 6.966], [7.128, 1.315, 9.877], [4.802, 10.221, 9.827], [4.77, 3.497, 5.456], [8.477, 6.369, 13.925], [10.153, 1.678, 10.159], [0.78, 7.511, 11.204], [8.081, 8.376, 6.951], [1.217, 0.791, 8.288], [9.834, 5.658, 13.42], [1.856, 8.238, 7.469], [7.68, 8.946, 14.717], [1.062, 0.947, 9.929], [8.982, 2.022, 6.67], [10.392, 9.069, 8.921], [4.143, 2.608, 12.176], [5.549, 8.788, 9.859], [7.8, 5.498, 15.113], [2.26, 1.358, 7.186], [3.602, 4.779, 7.455], [3.718, 9.927, 8.679], [8.23, 10.137, 12.168], [2.317, 4.683, 5.263], [7.828, 2.72, 10.344], [3.27, 1.213, 11.925], [7.567, 8.204, 8.511], [1.594, 2.268, 6.037], [10.159, 4.002, 5.426], [4.715, 6.122, 5.534], [6.066, 3.047, 6.34], [5.389, 4.798, 12.103], [5.534, 1.156, 9.542], [0.318, 7.854, 7.945], [0.245, 6.421, 8.718], [1.024, 10.076, 10.839], [8.157, 9.908, 6.41], [2.251, 1.725, 10.726], [4.162, 3.597, 8.397], [7.354, 6.402, 12.778], [6.002, 6.334, 11.909], [7.372, 3.883, 5.815], [3.384, 2.216, 7.998], [7.768, 0.681, 8.552], [3.17, 9.232, 7.303], [5.41, 7.195, 6.544], [4.06, 4.023, 9.926], [6.572, 6.452, 10.389], [0.017, 8.807, 10.576], [5.585, 6.609, 8.059], [2.811, 0.039, 6.409], [4.126, 10.451, 11.274], [9.612, 7.793, 6.824], [8.996, 4.578, 7.7], [4.389, 8.449, 6.612], [5.712, 3.369, 7.912], [4.877, 7.389, 12.271], [3.589, 0.407, 22.995], [0.936, 2.104, 14.706], [5.062, 0.408, 21.61], [1.741, 8.888, 17.51], [2.297, 9.165, 23.367], [7.582, 7.407, 21.416], [1.274, 3.734, 17.174], [6.248, 8.932, 19.856], [10.188, 3.488, 14.227], [7.585, 3.908, 21.417], [8.586, 5.807, 18.693], [3.59, 3.908, 22.998], [6.174, 5.661, 21.902], [8.627, 2.594, 18.441], [1.905, 3.766, 19.136], [5.057, 7.409, 21.608], [9.99, 2.157, 23.418], [9.99, 9.159, 23.42], [1.922, 1.79, 16.419], [0.721, 9.468, 19.214], [7.504, 4.073, 19.104], [6.274, 1.754, 16.609], [1.217, 5.475, 19.733], [2.336, 0.409, 21.409], [4.737, 9.157, 23.423], [8.468, 10.443, 18.33], [8.842, 3.908, 22.998], [1.857, 6.89, 16.968], [0.923, 5.662, 21.896], [0.783, 2.208, 19.803], [9.635, 3.24, 12.339], [3.582, 4.557, 18.148], [0.927, 2.16, 21.895], [-0.194, 7.411, 21.605], [6.166, 7.315, 17.772], [6.177, 2.158, 21.903], [5.933, 2.669, 19.441], [2.144, 10.252, 16.104], [2.643, 5.035, 16.168], [7.355, 7.355, 19.312], [5.062, 3.909, 21.611], [6.286, 5.737, 19.855], [0.926, 9.16, 21.893], [-0.189, 0.41, 21.604], [9.988, 5.659, 23.42], [4.735, 5.659, 23.424], [0.125, 1.09, 17.261], [4.862, 2.896, 17.683], [8.839, 7.409, 22.998], [7.588, 0.402, 21.417], [3.63, 3.087, 15.883], [6.332, 4.417, 17.366], [1.41, 4.833, 14.55], [8.278, 1.351, 16.774], [2.334, 3.91, 21.414], [8.844, 0.406, 22.997], [7.548, 5.661, 23.371], [7.55, 2.16, 23.372], [10.112, 0.649, 19.123], [2.294, 5.664, 23.367], [4.408, 5.852, 15.562], [6.469, 8.038, 15.262], [6.175, 9.158, 21.901], [2.33, 7.418, 21.412], [-0.191, 3.911, 21.605], [2.298, 2.161, 23.366], [3.586, 7.41, 22.996], [4.738, 2.158, 23.424], [1.303, 6.148, 12.882], [2.833, 0.594, 13.302], [7.548, 9.158, 23.374], [6.214, 6.182, 16.236], [3.07, 7.781, 11.102], [9.169, 0.653, 12.891], [3.85, 6.835, 19.333], [6.294, 0.4, 18.936], [8.918, 7.88, 14.408], [-0.053, 6.27, 17.836], [0.578, 10.006, 13.913], [3.629, 0.164, 19.548], [8.236, 10.166, 15.581], [4.197, 8.925, 14.212], [8.714, 2.74, 15.295], [1.995, 7.618, 13.788], [3.458, 8.952, 18.166], [6.175, 3.054, 14.282]]}, "run_times": ["melt and quench of 2 cells with the learned potential PET-MAD, 64 runs (158 atoms): 1,926 to 5,491 s each on 4 vCPUs (AMD EPYC, Intel Xeon).", "r²SCAN relaxation, 122 runs (158 atoms): 113 to 1,238 s each on 16 vCPUs (AMD EPYC, Intel Xeon).", "HSE06 single point, 3 runs (158 atoms): 436 to 869 s each on 16 vCPUs (AMD EPYC, Intel Xeon)."]}